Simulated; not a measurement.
{"formula": "LiAlGe", "space_group": "F-43m", "property": "point defect", "of": {"defect": "B on Ge's site"}, "method": {"name": "r²SCAN supercell at one k-point, searched from several starting structures in PBEsol, corrected for its size, and set against HSE06's band edges", "program": "VASP 6.6.1, with our DFT code for the band edges and the permittivity, and pydefect 0.10.1 for the correction", "known_error": "Twenty-four acceptors' levels were 0.26 eV from measured ones on average, and mostly too deep; formation energies were 0.5 eV off for Schottky and Frenkel pairs, nearly all in halides, and a like calculation of neutral oxygen vacancies was 0.8 eV off."}, "notes": ["Charges from +1 to −1 were calculated, in a supercell of 48 atoms whose images lie 10.3 Å apart. There, at one mean-value k-point, away from Γ, VASP relaxed eight defect structures with PBEsol, and then, with r²SCAN, the best at each charge that the defect held. A relaxation stops, often at its first step in the second functional, once it is predicted to gain under 4 meV more in the first or 8 meV in the second, and that gain is counted. One that runs out of steps may have up to 50 meV left. The size correction (after Kumagai and Oba) uses a static permittivity of 16.9.", "Only the nearest neighbours are listed, so longer bonds may be left out."], "caution": "The crystal's structure or ground state is in some doubt; see the notes after the results.", "values": {"host_band_gap_eV": 0.42, "stable_charges": [0, -1], "transition_levels": [{"charges": "0/-1", "above_valence_band_eV": 0.02, "below_conduction_band_eV": 0.4, "kind": "shallow acceptor"}], "formation_energy_with_fermi_level_at_valence_band_top_eV": {"0": 0.95, "-1": 0.97}, "formation_energy_with_fermi_level_in_mid_gap_eV": 0.77, "growth_for_these_energies": {"favours_the_defect": "most", "chemical_potentials_from_elements_at_0_K_eV": {"B": -0.24, "Ge": -0.69}, "in_equilibrium_with": ["elemental Al", "solid LiAl from the Materials Project", "solid LiB₃ from the Materials Project"]}}, "structure": {"cell": {"a": 5.968}, "sites": [["Li", "4a", 0, 0, 0], ["Al", "4b", 0.5, 0.5, 0.5], ["Ge", "4c", 0.25, 0.25, 0.25]], "relaxed_in": "r²SCAN", "starting_structure": "a measured one from the Crystallography Open Database"}, "ground_state": {"method": "r²SCAN", "program": "our DFT code", "energy_above_hull_meV_per_atom": 0, "magnetic_order": "none"}, "notes_on_the_results": {"notes": ["Aligned by the mean electrostatic potential, HSE06's valence-band top lies 0.14 eV below r²SCAN's, and its conduction-band bottom level with r²SCAN's, whose gap is 0.28 eV with the supercell's settings. Unless it is said below, a deep level stays put while those edges move, so its depth changes by that edge's shift.", "The level (0/−1) is shallow: no deeper state of its hole was found by a search that began in PBEsol, and a hydrogen-like model with a calculated band mass of 0.41 free-electron masses binds it by roughly 0.02 eV.", "At a charge of −1, it has 4 Al at 2.31 Å and 4 Li at 2.45 Å, where Ge had 4 Li at 2.58 Å and 4 Al at 2.58 Å.", "The remaining notes are on the crystal's structure and ground state.", "Learned potentials relaxed some other structures of this formula and put them higher, and DFT didn't calculate them, so one may still be lower.", "In r²SCAN, a gap as narrow as this crystal's is often half the real one, or less."]}, "run_times": {"this_property": ["Our DFT code, r²SCAN single point (3 atoms, 6×6×6 k-mesh): 4 s on 4 vCPUs (AMD EPYC).", "Our DFT code, HSE06 single point with band energies (3 atoms, 7×7×7 k-mesh, bands at 2 k-points): 19 s on 16 vCPUs (AMD EPYC).", "Our DFT code, r²SCAN single point with band energies (3 atoms, 7×7×7 k-mesh, bands at 4 k-points): 5 s on 4 vCPUs (AMD EPYC).", "Our DFT code, r²SCAN DFPT Γ-point phonons, permittivity and Born charges with their ground state (3 atoms, 7×7×7 k-mesh, 10×10×10 k-mesh for the density and further k-points of its own for the field's response): 20 s on 4 vCPUs (AMD EPYC).", "pydefect, finite-size charge corrections, 7 runs: 2 to 3 s each on 4 vCPUs, summing to 17 s.", "Its runs, timed or not, include those on the perfect crystal, and any on an element, but not those behind its hull of competing phases."]}}